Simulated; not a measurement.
{"film": "amorphous In–Ga oxide (In:Ga = 1:1)", "defect": "one H in an oxygen vacancy", "method": "Plane-wave PAW DFT in VASP 6.6.1, with the potentials In_d, Ga_d_GW, Zn, O and H, at 450 eV, in a periodic amorphous cell of about 72 metal atoms, made self-consistent at the one k-point (¼, ¼, ¼). Each run begins with a rough one in PBEsol, which in a charged cell gives a BRMIX warning, as it starts from neutral atoms. Every run is a single point at a structure that r²SCAN relaxed in our DFT code, in a cell that a learned potential had quenched. A defect's structure is a minimum from a search about one site. It needn't be the lowest there, nor its charge the stable one. The cell has one defect for about 100 O, and a uniform background cancels any charge. Its O are matched to the perfect film's by the least movement, which also names any vacant site, and a distance from the defect is from the nearest of that site and its H. r²SCAN and LAK are meta-GGAs, and HSE06 is a screened hybrid. A shift is a core electron's binding energy, as XPS sees it, less its element's mean in the perfect cell. An initial-state shift has no hole, and is that of the depth of r²SCAN's 1s level, for the metals too. A shift with the hole comes from the cost in total energy of taking an electron from one atom's O 1s, In 3d, Ga 2p or Zn 2p shell and out of the cell, while the valence electrons relax, without spin, and the atoms and the other core electrons are held. That cost less the 1s level's depth is set against its mean over eight O, or two atoms of that metal, drawn at random from the perfect cell, and the difference is added to the initial-state shift. A defect's cell is aligned with the perfect one on the levels of the half of the atoms that lie furthest from the defect. The atoms described are any hydroxyl's O, the nearest metal to any H on metal and, where electrons are trapped, the nearby metal or pair of metals whose spheres gain most s electrons in r²SCAN. Beside an H, those must also match the metals that hold the electrons in our DFT code. If that leaves no O or no metal, the most changed one is added, which is that within 4 Å whose 1s level the defect moves most, up or down. In, Ga and Zn count as bonded to O within 2.65, 2.35 and 2.5 Å, and to H within 2.45, 2.2 and 2.25, and H to O within 1.3.", "film's_making": "The film is modelled by 8 cubic, periodic and stoichiometric cells of 180 atoms, with no surface and no hydrogen of their own. A learned potential cooled each from a melt, at 10 K/ps from 1,900 to 700 K, at no pressure. r²SCAN relaxed the cells to zero pressure, though a cube keeps a shear stress of about 1 GPa, and aged them: it put a vacancy (neutral, and +2) or a proton at each O, or a hydride beside each metal atom, relaxed, undid that and relaxed again, and kept any form that was over 0.04 eV lower with no O–O or metal–metal bond. A wider search can still find lower ones. A sputtered or ALD film isn't made so, and its structure may differ.", "known_errors": "An initial-state shift can have the wrong sign beside a defect: in our first 450 or so defects, r²SCAN's hole added 0.4 to 1.0 eV at a hydroxyl, and took 0.3 to 1.0 eV from a metal with trapped electrons, 0.2 ± 0.1 from a hydride's metal and 0.1 ± 0.2 from an O beside a vacancy. Beside a charged defect that was alone, with no free carriers, the shifts would be roughly 0.2 eV higher for each positive charge and lower for each negative one, which can be 100% of them, and that isn't added. The few drawn atoms leave the zero of the shifts with a hole unsure by about 0.04 eV, or 8% of a shift of 0.5 eV. In five defects' cells, a cutoff of 600 eV or four k-points moved r²SCAN's shifts by at most 0.01 eV, or 2% of their mean size. Between gases, such shifts were within about 5% of those of PySCF with all electrons, though each metal had only two or three gases. No larger cell was tried, and no second code has repeated a film.", "lab_check": "Against hydroxyls' measured O 1s shifts in eight crystalline hydroxides and oxyhydroxides, r²SCAN's were 14% (0.16 eV) off on average, mostly too small, which passes our bar of 25%. LAK's and HSE06's were 12% off. In amorphous InGaZnO₄, ZnGa₂O₄ and ZnAl₂O₄, seven separations of O 1s from a metal's line, less the same in that metal's own oxide, were 92% (0.23 eV) off in r²SCAN, which misses that bar, though the sources themselves scatter by 0.1 to 0.3 eV. The shifts of metal–metal bonds in GaSe and InSe had the right sign and were 33% too small, but are too few for a test. No shift at a vacancy or a hydride was checked.", "series": "XPS shifts: single H atoms in oxygen vacancies in amorphous In–Ga oxide (In:Ga = 1:1)", "cell": {"name": "cell 1, site 140", "atoms_with_no_defect": "In36 Ga36 O108", "side_Å": 13.14, "film's_density_g/cm³": 6.02}, "charge": "+1", "hydrogen_is": "H on metal", "metals_about_the_vacant_site_in_the_perfect_film": "InGa2", "atoms_within_4_Å_of_the_defect_or_described_below,_by_their_numbers_in_this_cell,_xyz_in_Å": "the vacant site: -0.29 -0.03 -0.09; H 179: 0.00 0.00 0.00; Ga 47: 1.06 -1.20 -0.05; In 24: 0.32 1.89 -0.45; O 174: -2.27 0.54 -1.14; O 125: -0.33 -0.52 2.43; O 158: 2.38 1.10 -0.55; Ga 54: -2.61 -1.24 -0.81; O 119: 1.22 -1.56 -1.92; O 91: 0.24 -2.71 0.61; O 176: 0.35 1.32 -2.50; O 133: -0.34 2.43 1.51; Ga 52: -1.16 1.11 2.53; O 113: -2.48 -1.87 0.86; O 150: 2.66 -1.37 0.80; O 123: -1.73 -1.73 -2.34; In 22: -1.31 0.22 -3.14; Ga 44: -1.00 -2.32 2.16; O 118: -1.35 3.12 -0.95; In 20: 2.25 0.33 -2.63; O 168: -2.97 1.00 2.11; Ga 65: -3.31 2.05 -1.16", "atoms": [{"line": "O 1s of atom 118", "is": "the most changed O within 4 Å", "neighbours_(and_how_many_O_each_metal_has)": "Ga at 1.90 Å (5 O), In at 2.10 Å (6 O), In at 2.13 Å (5 O), Ga at 2.24 Å (5 O)", "from_the_defect_Å": 3.43, "in_the_perfect_film": "Ga at 1.93 Å (5 O), In at 2.13 Å (6 O), In at 2.13 Å (6 O), Ga at 2.15 Å (5 O)", "moved_from_there_Å": 0.08, "initial-state_shift_in_r²SCAN_eV": -0.06, "of_which_the_change_from_the_perfect_film_eV": -0.2, "shift_with_the_hole_eV": {"r²SCAN": -0.06, "LAK": -0.08, "HSE06": -0.05}}, {"line": "Ga 2p of atom 47", "is": "the nearest metal to an H on metal", "neighbours": "O at 1.81, 1.85 and 1.91 Å; H at 1.60 Å; nearest metal Ga at 2.89 Å", "from_the_defect_Å": 1.6, "in_the_perfect_film": "O at 1.80, 1.84, 1.85 and 1.92 Å; nearest metal Ga at 2.88 Å", "moved_from_there_Å": 0.04, "initial-state_shift_in_r²SCAN_eV": -0.04, "of_which_the_change_from_the_perfect_film_eV": 0.23, "shift_with_the_hole_eV": {"r²SCAN": -0.26, "LAK": -0.26, "HSE06": -0.29}}], "other_atoms_within_4_Å": {"columns": "the atom (and its neighbours), its distance from the defect in Å, its initial-state shift in r²SCAN, and the change in that from the perfect film, in eV", "rows": ["In 24 (5 O and 1 H, was 6 O) 1.97 0.34 0.43", "O 174 (InGa2, was In2Ga2) 2.31 0.18 0.04", "O 125 (Ga3) 2.50 -0.09 0.15", "O 158 (In4) 2.68 -0.27 -0.05", "Ga 54 (4 O) 2.72 0.16 0.34", "O 119 (In2Ga2) 2.76 -0.14 0.02", "O 91 (Ga3) 2.79 -0.13 0.03", "O 176 (In4) 2.83 0.42 0.07", "O 133 (In3Ga) 2.88 0.48 0.09", "Ga 52 (4 O) 2.99 -0.10 0.00", "O 113 (InGa2) 3.02 0.12 -0.05", "O 150 (InGa2) 3.09 -0.62 -0.12", "O 123 (In2Ga) 3.17 -0.33 0.08", "In 22 (6 O) 3.23 -0.10 -0.01", "Ga 44 (6 O) 3.29 -0.10 -0.01", "In 20 (6 O) 3.48 -0.29 -0.05", "O 168 (InGa2) 3.62 0.09 0.00", "Ga 65 (5 O) 3.81 -0.09 -0.01"]}, "initial-state_shifts_in_r²SCAN_of_the_cell's_107_O": {"mean_change_from_the_perfect_film_of_the_12_within_4_Å_eV": 0.01, "greatest_eV": {"here": 1.11, "at_the_same_sites_in_the_perfect_film": 0.97}, "number_over_+0.8_eV": {"here": 3, "at_the_same_sites_in_the_perfect_film": 2}}, "rough_addition_to_the_shifts_beside_the_defect_if_it_were_alone,_with_no_background_or_free_carriers,_as_a_point_charge_in_the_film's_calculated_static_permittivity_eV": 0.2, "mean_seconds_for_one_hole_on_16_vCPUs,_with_the_last_two_starting_from_r²SCAN's_orbitals": {"the start in PBEsol": 230, "r²SCAN": 400, "LAK": 553, "HSE06": 2196}, "run_times": ["r²SCAN ground state, with core levels and field gradients, in VASP, 2 runs (180 atoms): 591 to 832 s each on 16 vCPUs (AMD EPYC, Intel Xeon).", "single points with a core hole in r²SCAN, then LAK, then HSE06, in VASP, 2 runs (180 atoms): 3,049 to 3,710 s each on 16 vCPUs (Intel Xeon).", "LAK ground state, with core levels and field gradients, in VASP (180 atoms): 1,197 s on 16 vCPUs (Intel Xeon).", "HSE06 ground state, with core levels and field gradients, in VASP (180 atoms): 3,015 s on 16 vCPUs (Intel Xeon)."]}